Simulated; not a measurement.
{"formula": "MgIn2SnAs4", "space_group": "I-42m", "property": "point defect", "of": {"defect": "Mg on In's site"}, "method": {"name": "HSE06 supercell at one k-point, with the atoms held where r²SCAN+rVV10 left them after a search in PBEsol, and corrected for its size", "program": "VASP 6.6.1, with our DFT code for the band gap and the permittivities, and pydefect 0.10.1 for the correction", "known_error": "This sort of defect wasn't checked systematically, but donors' levels deeper than 0.1 eV were 0.3 eV from measured ones on average, and anion vacancies' 0.5 eV."}, "notes": ["Charges from +1 to −1 were calculated, in a supercell of 48 atoms whose images lie 11.3 Å apart. There, at one mean-value k-point, away from Γ, VASP relaxed nine defect structures with PBEsol, and then, with r²SCAN+rVV10, the best at each charge that the defect held. A relaxation stops, often at its first step in the second functional, once it is predicted to gain under 4 meV more in the first or 8 meV in the second, and that gain is counted. One that runs out of steps may have up to 50 meV left. The size correction (after Kumagai and Oba) uses a static permittivity of 13.5 to 13.7 by axis.", "Only the nearest neighbours are listed, so longer bonds may be left out.", "A shallow level's depth isn't the hybrid's own, since the model takes its mass and permittivity from the study in r²SCAN."], "caution": "Some of these results are doubtful; see the notes after them.", "structure": {"cell": {"a": 6.075, "c": 12.02}, "sites": [["Mg", "2a", 0, 0, 0], ["In", "4d", 0, 0.5, 0.25], ["Sn", "2b", 0, 0, 0.5], ["As", "8i", 0.2493, 0.2493, 0.1229]], "relaxed_in": "r²SCAN+rVV10", "starting_structure": "a calculated one, made by putting other elements into a structure from the Materials Project or the Crystallography Open Database and relaxing it with the learned potential PET-OMat"}, "values": {"host_band_gap_eV": 0.92, "stable_charges": [0, -1], "transition_levels": [{"charges": "0/-1", "above_valence_band_eV": 0.03, "below_conduction_band_eV": 0.89, "kind": "shallow acceptor"}]}, "ground_state": {"method": "r²SCAN+rVV10", "program": "our DFT code", "energy_above_hull_meV_per_atom": 0, "magnetic_order": "none"}, "notes_on_the_results": {"notes": ["VASP then ran HSE06 on two of the defect's structures and on the perfect cell, with the atoms held. Those are the states that were stable in r²SCAN or might become so, and the hybrid hasn't tested any other charge. The valence-band top is the perfect cell's highest level, moved by r²SCAN's step from its k-point to the true top, and the gap of 0.9 eV is HSE06's by our DFT code. These values leave out spin–orbit coupling, which narrows the ground state's gap by 0.10 eV.", "As the Fermi level rises through the gap, the defect's charge goes from 0 to −1. (0/−1) is shallow: no deeper state of its hole was found, and a hydrogen-like model with a calculated band mass of 0.39 free-electron masses binds it by roughly 0.029 eV. No positive state was found to be stable in the gap.", "Counting from the valence-band top, the study from r²SCAN+rVV10's energies, in the same gap, has (0/−1) shallow, about 0.029 eV from the valence-band top by a hydrogen-like model.", "At a charge of −1, it has 4 As at 2.58 Å, where In had 4 As at 2.64 Å.", "In HSE06 some of the charge is in a band at a charge of 0, so that state is left out.", "These further numbers aren't settled. A state at a charge of 0 isn't counted, since some of the charge is in a band. If it is counted, then by HSE06's own states, at 0 and −1, (0/−1) lies 0.13 eV above the valence-band top. The energy of so spread a hole depends on the cell. At its one k-point, the perfect crystal's highest filled level lies 0.14 eV below the valence-band top, and the hole gains up to 0.10 eV by exchange with itself.", "The remaining notes are on the crystal's structure and ground state.", "At its size, the gap in r²SCAN+rVV10 is typically 20 to 40% too narrow, by our tests, and can be under half the real one."]}, "run_times": {"this_property": ["Our DFT code, r²SCAN single point, 2 runs (8 atoms): 7 s (75 k-points) and 7 s (200 k-points) on 4 vCPUs.", "Our DFT code, r²SCAN single point with band energies, 3 runs (8 atoms): from 8 s (5×5×5 k-mesh, bands at 3 k-points) to 20 s (5×5×5 k-mesh, bands at 70 k-points) on 4 vCPUs, summing to 36 s.", "Our DFT code, HSE06 single point (8 atoms, 75 k-points): 20 s on 16 vCPUs (AMD EPYC).", "Our DFT code, r²SCAN DFPT Γ-point phonons, permittivity and Born charges with their ground state (8 atoms, 200 k-points, further k-points of its own for the field's response): 6 s on one H100 GPU.", "pydefect, finite-size charge corrections, 9 runs: 2 to 3 s each on 4 vCPUs (AMD EPYC), summing to 19 s.", "Its runs, timed or not, include those on the perfect crystal, and the semilocal search for the defect's structures."]}}